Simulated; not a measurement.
{"material": "amorphous SiO₂/largely crystalline HfO₂ with an oxide layer of 50% Gd and 50% Zr", "family": "dipole layers between amorphous silica and largely crystalline hafnia", "design": {"dopant": "Gd", "codopant": "Zr", "share": 50}, "added_cations_1e14_per_cm2": {"Gd": 3.63, "Zr": 3.63}, "method": "Learned potentials made this structure. NEP89 quenched the two films, and PET-MAD relaxed them, and then, with every mass set to 25 u, melted the middle of the stack at 5000 K, held it at 3200 K for 4.5 ps, cooled it to 1400 K in 9 ps and then to 100 K, and relaxed it. r²SCAN in VASP at 420 eV (PAW, Γ point, dipole correction) then relaxed it for up to 12 steps, towards 0.12 eV/Å. Atoms tagged 0 stayed where the potentials put them, and those tagged 2 moved as one body. A threshold shift is the vacuum step of a blank, which is the same stack with a layer of HfO₂, less this stack's. The learned potential is poor for open 4f shells, so it melted Y in place of Gd, and only the DFT relaxation tells the two apart. There Gd is trivalent, with its 4f electrons held in the core, so their levels are left out of the gap. Our DFT code has no PAW file of Eu, Gd or Yb with 4f in the core, so VASP calculated these cells. The undoped ones are our DFT code's.", "check_against_measurements": "This method missed its check: for six elements, differences between mean shifts were 0.32 V off, where 0.25 was allowed and predicting no change gives 0.44. That supports a large change's direction, and not its size. The other quantities are unchecked. Measured with Gd alone, in other stacks: about −0.35 V from a cap of unknown dose, though +0.11 V without the gate's silicon overlayer (Caraveo-Frescas et al., Applied Physics Letters, 2012). No measured shift was compared for Zr.", "limits": "There is no silicon channel, gate metal or fixed charge, and the layer was put at the interface by hand. The potentials have no explicit long-range electrostatics. PET-MAD's energies favour large dipoles more than r²SCAN's do, so it probably exaggerates differences between layers. The slab's free faces can set its gap. The melt's height is fixed by an assumed volume for each oxide, which the added thickness mostly repeats.", "note": "This is one small glass. Its step scatters from glass to glass by 0.6 to 1.2 V, depending on the layer, so only the mean of many is a prediction. A state's shares are of its weight inside VASP's PAW spheres, and another division would give other shares.", "zero_of_the_shifts": "The blank only adds HfO₂ to HfO₂, which should shift nothing, yet its vacuum step lies 0.26 ± 0.05 V from that of the stack with no layer, for an unknown cause. So the zero of these shifts is unsure by about that much, and those from the blank were mostly more negative than the measured ones. This layer's mean shift is negative from the blank and positive from the stack with no layer, so the calculation doesn't show which way it moves a threshold.", "threshold_shift_of_all_cells_V": {"mean": -0.202, "standard_error": 0.063, "cells": 128, "mean_from_the_stack_with_no_layer": 0.063}, "r2SCAN": {"vacuum_step_hafnia_less_silica_eV": -0.308, "slab_gap_eV": 3.705, "highest_filled_state_shares": {"Si": 0.0, "O": 0.94, "Hf": 0.06, "Zr": 0.0, "Gd": 0.0}, "lowest_empty_state_shares": {"Si": 0.01, "O": 0.13, "Hf": 0.04, "Zr": 0.81, "Gd": 0.01}, "threshold_shift_V": -1.297, "largest_force_left_eV_per_angstrom": 0.082, "dopants": {"Gd": {"effective_coordination_number": 5.97, "oxygen_bond_angstrom": 2.308, "share_of_its_oxygens_on_Si": 0.35, "share_of_its_oxygens_on_Hf": 0.65}, "Zr": {"effective_coordination_number": 4.57, "oxygen_bond_angstrom": 2.053, "share_of_its_oxygens_on_Si": 0.35, "share_of_its_oxygens_on_Hf": 0.65}}, "Si_O_Si_bridges": 39, "oxygens_on_one_Si": 18, "O_O_bonds": 0}, "structure_from_the_learned_potentials": {"cell_angstrom": [10.5, 10.5, 30.0], "elements": "Si Si O O Si O O Si O Si Si Si O O O O Si Si O O O O Si O O O O O Si O Si O O O O O Si O Si O Si O O O O O O O O O Si O Si Si Si Si O Si O O O O O Si Si O O O O O O Si O Hf O Hf O O O O O O O O O Hf O Hf Hf O O O O O O Hf Hf O Hf Hf O O O O O O Hf Hf O Hf Hf Hf O O Hf O Hf O O Hf O Hf O O Hf Hf O Hf O O O O O O Hf O O O O Hf O Hf O O O O O Zr O Gd O O O Zr O Gd Zr O Zr O O Gd O O O Gd", "tags": "0110000100011010001011010101101001010110101110000001011100011110110101012221211111212112122112121111211222211121222122222222121122211122112211111111111111111111111111", "positions_angstrom": [[4.136, 7.156, 6.673], [7.467, 8.409, 13.468], [8.599, 4.435, 11.645], [8.192, 3.64, 8.991], [0.783, 10.255, 6.325], [3.46, 0.611, 9.357], [5.888, 6.121, 8.892], [2.812, 6.429, 11.149], [10.328, 5.417, 8.27], [1.398, 2.364, 6.819], [1.23, 7.497, 6.244], [7.857, 3.662, 15.185], [8.234, 8.008, 12.105], [1.045, 3.868, 6.395], [2.532, 2.694, 10.508], [9.166, 0.664, 9.19], [3.33, 0.616, 7.75], [4.938, 7.411, 9.288], [8.316, 3.733, 16.759], [4.761, 0.127, 7.211], [4.231, 3.775, 16.825], [6.366, 4.33, 15.281], [5.347, 4.935, 7.87], [2.969, 0.195, 11.818], [4.253, 4.158, 8.779], [7.775, 2.149, 14.705], [7.31, 9.97, 7.426], [1.574, 6.476, 10.104], [9.771, 7.612, 11.758], [4.71, 5.647, 6.554], [8.472, 3.223, 10.565], [0.608, 2.029, 8.2], [0.932, 1.259, 5.69], [1.002, 0.55, 10.311], [3.703, 7.352, 8.232], [3.562, 4.998, 11.107], [5.804, 9.42, 7.494], [5.071, 2.716, 10.689], [9.612, 4.725, 12.889], [8.168, 1.87, 7.045], [10.464, 1.5, 9.578], [9.794, 10.191, 6.921], [7.533, 9.969, 13.838], [5.634, 0.308, 11.878], [2.563, 6.917, 12.649], [0.265, 6.257, 5.801], [1.03, 7.616, 7.874], [5.348, 8.243, 6.426], [2.071, 10.156, 7.343], [5.714, 8.797, 8.998], [7.937, 3.423, 7.418], [9.992, 2.667, 10.56], [8.584, 0.428, 7.668], [2.505, 1.055, 10.574], [3.843, 3.644, 10.263], [0.964, 2.464, 14.106], [6.418, 3.913, 7.241], [10.377, 4.962, 6.708], [2.784, 7.264, 5.816], [4.133, 7.541, 10.738], [0.289, 2.422, 15.639], [10.152, 6.217, 12.565], [0.687, 1.039, 13.438], [0.256, 6.779, 9.039], [5.931, 1.922, 11.814], [8.786, 4.672, 14.308], [2.973, 2.084, 7.12], [9.722, 7.41, 10.099], [0.846, 8.879, 5.474], [0.344, 3.712, 13.21], [8.918, 4.305, 6.463], [6.57, 8.155, 17.428], [3.551, 0.363, 24.462], [10.171, 7.361, 22.998], [6.037, 2.111, 22.698], [5.906, 5.656, 20.476], [6.035, 5.61, 22.706], [4.765, 5.344, 18.903], [10.133, 2.028, 18.449], [5.244, 0.146, 20.828], [5.019, 0.95, 15.483], [7.494, 7.103, 20.552], [0.786, 9.109, 22.706], [0.256, 8.754, 12.304], [0.783, 5.612, 22.712], [2.456, 6.488, 14.683], [5.806, 8.595, 18.815], [2.258, 2.112, 24.09], [8.14, 1.359, 18.836], [8.8, 3.86, 24.467], [8.76, 2.116, 22.503], [8.041, 10.236, 19.879], [0.033, 0.614, 20.744], [3.513, 2.118, 22.506], [9.918, 9.82, 15.299], [10.171, 3.861, 22.995], [0.145, 0.508, 16.649], [8.232, 0.683, 17.039], [1.07, 9.632, 13.904], [0.873, 2.417, 20.089], [6.036, 9.11, 22.703], [7.913, 7.466, 14.723], [6.302, 2.174, 18.853], [3.512, 9.109, 22.51], [3.549, 3.86, 24.465], [8.758, 5.61, 22.51], [2.257, 5.61, 24.095], [0.243, 9.246, 20.008], [1.737, 5.266, 16.199], [6.722, 8.946, 20.618], [2.257, 9.109, 24.094], [6.994, 0.459, 15.408], [8.8, 0.364, 24.457], [8.798, 7.361, 24.468], [7.506, 9.109, 24.091], [4.949, 7.493, 20.864], [10.174, 0.361, 22.99], [6.358, 3.86, 24.516], [3.508, 5.61, 22.508], [7.508, 2.112, 24.087], [3.548, 7.36, 24.463], [4.924, 0.362, 22.992], [6.361, 0.363, 24.516], [1.108, 3.859, 24.522], [2.973, 5.049, 17.872], [7.506, 5.61, 24.093], [0.092, 9.508, 18.027], [3.858, 9.741, 15.928], [1.111, 0.362, 24.516], [1.108, 7.363, 24.526], [6.358, 7.361, 24.519], [5.116, 3.803, 20.938], [2.788, 1.91, 19.794], [0.954, 7.778, 14.961], [4.92, 3.86, 22.991], [8.76, 9.107, 22.508], [1.56, 3.936, 18.678], [10.184, 7.443, 20.765], [0.786, 2.113, 22.703], [4.921, 7.359, 22.992], [3.622, 9.662, 17.835], [3.625, 8.358, 19.298], [2.117, 9.183, 20.166], [10.221, 3.974, 20.75], [4.05, 5.177, 14.32], [5.845, 8.09, 13.213], [8.114, 8.386, 17.641], [4.382, 3.23, 14.763], [2.546, 2.743, 14.286], [6.275, 4.315, 17.625], [5.503, 2.609, 13.203], [7.441, 2.168, 11.23], [7.457, 4.767, 19.532], [9.206, 5.773, 20.061], [5.988, 9.13, 16.216], [10.488, 4.097, 17.137], [4.677, 1.963, 20.236], [3.82, 7.56, 15.618], [4.371, 9.346, 12.262], [1.901, 0.014, 15.852], [9.782, 5.968, 18.157], [9.677, 7.798, 16.388], [2.666, 6.91, 18.474], [6.272, 6.594, 17.037], [3.22, 9.396, 13.9], [5.728, 6.544, 14.918]]}, "structure_after_r2SCAN": {"cell_angstrom": [10.5, 10.5, 30.0], "elements": "Si Si O O Si O O Si O Si Si Si O O O O Si Si O O O O Si O O O O O Si O Si O O O O O Si O Si O Si O O O O O O O O O Si O Si Si Si Si O Si O O O O O Si Si O O O O O O Si O Hf O Hf O O O O O O O O O Hf O Hf Hf O O O O O O Hf Hf O Hf Hf O O O O O O Hf Hf O Hf Hf Hf O O Hf O Hf O O Hf O Hf O O Hf Hf O Hf O O O O O O Hf O O O O Hf O Hf O O O O O Zr O Gd O O O Zr O Gd Zr O Zr O O Gd O O O Gd", "tags": "0110000100011010001011010101101001010110101110000001011100011110110101012221211111212112122112121111211222211121222122222222121122211122112211111111111111111111111111", "positions_angstrom": [[4.136, 7.156, 6.673], [7.628, 8.763, 13.336], [8.701, 4.573, 11.593], [8.192, 3.64, 8.991], [0.783, 10.255, 6.325], [3.46, 0.611, 9.357], [5.888, 6.121, 8.892], [2.805, 6.466, 11.137], [10.328, 5.417, 8.27], [1.398, 2.364, 6.819], [1.23, 7.497, 6.244], [8.03, 3.93, 15.119], [8.356, 8.386, 11.95], [1.045, 3.868, 6.395], [2.601, 2.677, 10.57], [9.166, 0.664, 9.19], [3.33, 0.616, 7.75], [4.938, 7.411, 9.288], [8.477, 3.957, 16.7], [4.761, 0.127, 7.211], [4.366, 4.199, 16.741], [6.544, 4.615, 15.2], [5.347, 4.935, 7.87], [2.879, 0.125, 11.829], [4.253, 4.158, 8.779], [7.95, 2.453, 14.557], [7.31, 9.97, 7.426], [1.567, 6.466, 10.091], [9.866, 7.882, 11.662], [4.71, 5.647, 6.554], [8.538, 3.313, 10.572], [0.608, 2.029, 8.2], [0.932, 1.259, 5.69], [1.004, 0.561, 10.275], [3.703, 7.352, 8.232], [3.547, 5.032, 11.103], [5.804, 9.42, 7.494], [5.164, 2.848, 10.664], [9.722, 4.977, 12.804], [8.168, 1.87, 7.045], [10.456, 1.514, 9.575], [9.794, 10.191, 6.921], [7.63, 10.324, 13.684], [5.615, 0.478, 11.818], [2.564, 7.038, 12.593], [0.265, 6.257, 5.801], [1.03, 7.616, 7.874], [5.348, 8.243, 6.426], [2.071, 10.156, 7.343], [5.714, 8.797, 8.998], [7.937, 3.423, 7.418], [10.037, 2.714, 10.538], [8.584, 0.428, 7.668], [2.497, 1.045, 10.584], [3.862, 3.677, 10.277], [1.139, 2.783, 13.949], [6.418, 3.913, 7.241], [10.377, 4.962, 6.708], [2.784, 7.264, 5.816], [4.148, 7.55, 10.721], [0.463, 2.743, 15.473], [10.166, 6.485, 12.471], [0.898, 1.363, 13.255], [0.256, 6.779, 9.039], [6.001, 2.072, 11.811], [8.979, 4.955, 14.274], [2.973, 2.084, 7.12], [9.767, 7.551, 10.027], [0.846, 8.879, 5.474], [0.501, 4.017, 13.054], [8.918, 4.305, 6.463], [6.814, 8.565, 17.305], [3.758, 0.864, 24.265], [10.378, 7.862, 22.802], [6.244, 2.612, 22.502], [6.105, 6.164, 20.317], [6.242, 6.111, 22.509], [4.933, 5.886, 18.76], [10.361, 2.442, 18.31], [5.464, 0.627, 20.651], [5.19, 1.296, 15.439], [7.687, 7.609, 20.377], [0.993, 9.61, 22.51], [0.401, 8.983, 12.19], [0.99, 6.112, 22.515], [2.672, 6.852, 14.644], [6.014, 9.043, 18.653], [2.465, 2.613, 23.894], [8.357, 1.819, 18.594], [9.007, 4.361, 24.27], [8.967, 2.617, 22.306], [8.248, 10.735, 19.682], [0.25, 1.065, 20.596], [3.72, 2.619, 22.31], [10.151, 10.167, 15.086], [10.378, 4.362, 22.799], [0.356, 0.832, 16.437], [8.434, 1.049, 16.843], [1.314, 9.948, 13.694], [1.073, 2.864, 19.965], [6.243, 9.611, 22.506], [8.138, 7.836, 14.572], [6.509, 2.604, 18.694], [3.719, 9.61, 22.313], [3.756, 4.361, 24.268], [8.965, 6.111, 22.314], [2.464, 6.11, 23.898], [0.459, 9.712, 19.851], [1.91, 5.671, 16.095], [6.935, 9.46, 20.441], [2.464, 9.61, 23.897], [7.144, 0.793, 15.281], [9.007, 0.864, 24.26], [9.005, 7.862, 24.272], [7.713, 9.61, 23.894], [5.15, 7.989, 20.7], [10.381, 0.862, 22.793], [6.565, 4.36, 24.32], [3.715, 6.111, 22.312], [7.715, 2.613, 23.89], [3.755, 7.861, 24.267], [5.131, 0.862, 22.796], [6.568, 0.864, 24.32], [1.315, 4.36, 24.326], [3.141, 5.536, 17.781], [7.713, 6.11, 23.897], [0.339, 9.94, 17.872], [4.047, 10.091, 15.827], [1.318, 0.863, 24.32], [1.315, 7.864, 24.33], [6.565, 7.862, 24.322], [5.317, 4.304, 20.742], [2.974, 2.35, 19.637], [1.205, 8.167, 14.818], [5.127, 4.361, 22.794], [8.967, 9.608, 22.312], [1.771, 4.389, 18.58], [10.389, 7.921, 20.591], [0.993, 2.614, 22.506], [5.128, 7.86, 22.796], [3.807, 10.052, 17.703], [3.806, 8.775, 19.181], [2.324, 9.653, 20.014], [10.421, 4.443, 20.583], [4.245, 5.526, 14.208], [6.026, 8.338, 13.082], [8.352, 8.868, 17.482], [4.526, 3.586, 14.707], [2.71, 3.099, 14.159], [6.443, 4.69, 17.556], [5.61, 2.804, 13.178], [7.521, 2.272, 11.261], [7.646, 5.242, 19.428], [9.396, 6.244, 19.922], [6.184, 9.46, 16.045], [10.683, 4.451, 17.02], [4.864, 2.442, 20.078], [4.042, 7.822, 15.675], [4.488, 9.417, 12.156], [2.124, 0.357, 15.629], [9.937, 6.359, 17.984], [9.878, 8.101, 16.223], [2.756, 7.365, 18.398], [6.599, 6.979, 16.957], [3.477, 9.477, 13.846], [5.945, 6.865, 14.861]]}, "run_times": ["melt and quench of 2 cells with the learned potential PET-MAD, 64 runs (166 atoms): 2,068 to 4,930 s each on 4 vCPUs (AMD EPYC, Intel Xeon).", "r²SCAN relaxation in VASP, 128 runs (166 atoms): 1,004 to 11,550 s each on 16 vCPUs (AMD EPYC, Intel Xeon).", "HSE06 single point in VASP, 4 runs (166 atoms): 1,607 to 2,056 s each on 16 vCPUs (AMD EPYC, Intel Xeon)."]}